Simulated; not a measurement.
{"formula": "KHo(CO3)2", "space_group": "C2/c", "property": "large polarons", "method": {"name": "r²SCAN, by Fröhlich's model and Feynman's solution of it, from the band masses, the Born charges and the vibrations at Γ", "program": "our DFT code", "known_error": "In our tests on six simple semiconductors and halides, the electrons' coupling lay within 20% of the value that follows from measurements in five (listed by Devreese, arXiv:cond-mat/0004497) and was half of it in CuCl (whose measured phonon we took from memory), and holes, edges of d or f bands and compounds of Pb, Bi or Po weren't tested; none of those tests used our PAW files with 4f in the core."}, "notes": ["With 4f held in the core, the band edges are those of the other electrons, and the real crystal may have a 4f level between them.", "Masses are in electron masses, at the polar phonons' energy from each band edge, and α is the Fröhlich coupling. The model leaves out short-range forces, which can trap a carrier whatever its α.", "Here k is in the reciprocal vectors of the cell that is given.", "The remaining notes are on the crystal's structure and ground state.", "Ho is calculated as trivalent, with its 4f electrons held in the core, so their moment and levels are left out. Its PAW file is pslibrary's, regenerated with an added f projector that was set by agreement with VASP.", "The gap in r²SCAN is usually too narrow, but the 4f levels that are left out, above all Pr's and Tb's, can really lie inside a wide gap, and make the real one narrower still."], "caution": "Some of these results are doubtful; see the notes after them.", "structure": {"cell": {"a": 8.352, "b": 9.504, "c": 6.882, "beta": 110.04}, "sites": [["K", "4e", 0, 0.1221, 0.25], ["Ho", "4e", 0, 0.5928, 0.25], ["C", "8f", 0.2304, 0.3747, 0.2533], ["O", "8f", 0.0835, 0.3824, 0.1033], ["O", "8f", 0.1742, 0.2315, 0.7264], ["O", "8f", 0.2329, 0.0221, 0.6193]], "relaxed_in": "r²SCAN", "starting_structure": "a calculated one from the Materials Project"}, "values": {"electron_frohlich_coupling": 4.8, "electron_polaron_binding_meV": 263, "electron_polaron_mass_m_e": 4.7, "hole_frohlich_coupling": 8.22, "hole_polaron_binding_meV": null, "hole_polaron_mass_m_e": null, "mean_longitudinal_polar_phonon_meV": 52}, "ground_state": {"method": "r²SCAN", "program": "our DFT code", "energy_above_hull_meV_per_atom": 0, "magnetic_order_without_4f_moments": "none"}, "notes_on_the_results": {"notes": ["ε∞ is 2.69 and ε₀ is 7.55, and 1/ε∞ − 1/ε₀, as a mean over directions, is 0.240. The longitudinal polar modes that screen most lie between 25 and 198 meV. One mean stands for them only roughly.", "Electrons, at the zone-boundary point k = (0, 1, 0): the conductivity mass is 1.2, and α uses ⟨√m⟩² = 1.3. Summed over the polar modes, α is 4.80, and with a mean phonon of 51 meV the length √(ħ/2mω) is 7.6 Å. The polaron is bound by 263 meV, and its mass is 4.7.", "Holes, at the zone-boundary point k = (0, 1, 0): the conductivity mass is 3.3, and α uses ⟨√m⟩² = 3.7. Summed over the polar modes, α is 8.22, and with a mean phonon of 51 meV the length √(ħ/2mω) is 4.5 Å. The polaron is bound by 513 meV, and its mass is 290. With the band's anisotropy, the coupling is taken to add to the polaron's mass as α = 9.60 would in a round band. By direction and band, the masses run from about 1.9 to 12 or more, so one mass stands for them only roughly. The polaron's binding and mass count as no value, since so strongly coupled a carrier may well trap itself and hop, which a large polaron's model doesn't describe."]}, "run_times": {"this_property": ["Our DFT code, r²SCAN DFPT Γ-point phonons, permittivity and Born charges with their ground state (20 atoms, 45 k-points): 5.9 min on 16 vCPUs (AMD EPYC).", "Our DFT code, r²SCAN single point with band energies (20 atoms, 45 k-points, bands at 105 k-points): 11 s on 16 vCPUs (AMD EPYC).", "Together these used 98 vCPU-minutes."]}}